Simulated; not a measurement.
{"formula": "Y2PdAs2", "space_group": "P6_3mc", "property": "plasma frequency and Fermi velocity", "method": {"name": "r²SCAN", "program": "The DFT code and BoltzTraP2 26.3.1", "known_error": "In our tests on 28 metals, its plasma frequencies missed the measured ones by 13% in the median and were mostly too high, most of all in the magnets Fe and FeSn, at 1.7 and 2.6 times the measured."}, "notes": ["BoltzTraP2 interpolated the bands from 208 irreducible k-points. The sums over the Fermi surface are at 300 K, without spin–orbit coupling. The plasma frequency is Drude's, unscreened. All electrons are taken to have one mean free path λ, which isn't calculated. Correlations that make electrons heavier are left out."], "caution": "Some of these results are doubtful; see the notes after them.", "structure": {"cell": {"a": 4.258, "c": 14.017}, "sites": [["Y", "2b", "1/3", "2/3", 0], ["Y", "2b", "1/3", "2/3", 0.2677], ["Pd", "2a", 0, 0, 0.1213], ["As", "2a", 0, 0, 0.3874], ["As", "2b", "1/3", "2/3", 0.6436]], "relaxed_in": "r²SCAN", "starting_structure": "a calculated one, made by putting other elements into a structure from the Materials Project or the Crystallography Open Database and relaxing it with the learned potential PET-OMat"}, "values": {"plasma_frequency_eV": 1.37, "rms_fermi_velocity_1e5_m_per_s": 3.4, "resistivity_times_mean_free_path_1e-16_ohm_m2": 106, "lowest_plasma_frequency_eV": 1.04, "highest_plasma_frequency_eV": 1.5, "resistivity_times_mean_free_path_along_best_axis_1e-16_ohm_m2": 100, "resistivity_times_mean_free_path_along_worst_axis_1e-16_ohm_m2": 121}, "ground_state": {"method": "r²SCAN", "program": "dft", "energy_above_hull_meV_per_atom": 23, "magnetic_order": "none"}, "notes_on_the_results": {"notes": ["The plasma frequency is 1.50 eV in the ab plane and 1.04 along c, with a root mean square of 1.37. On their own k-mesh, these sums have 0.14 states per eV and atom at the Fermi level.", "The resistivity times λ is 100 × 10⁻¹⁶ Ω m² in the ab plane and 121 along c, with a harmonic mean of 106.", "In this method it has few carriers, whose number rests on a slight overlap of the bands, so these figures are only rough."]}, "run_times": {"this_property": ["r²SCAN single point with band energies (10 atoms, 243 k-points, bands at 48 k-points): 24 s on 4 vCPUs (AMD EPYC).", "r²SCAN single point with band energies, 4 runs (10 atoms, 243 k-points): from 10 s (bands at 90 k-points) to 31 s (bands at 320 k-points) on 16 vCPUs (AMD EPYC), summing to 88 s.", "BoltzTraP2, band interpolation and Boltzmann transport, 3 runs (10 atoms, 6 bands): from 2 s (48 irreducible k-points) to 3 s (208 irreducible k-points) on 4 vCPUs (AMD EPYC), summing to 8 s.", "Together these used 26 vCPU-minutes."]}}